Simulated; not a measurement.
{"formula": "Y3BiO3", "space_group": "C2/m", "property": "point defect", "of": {"defect": "interstitial H"}, "method": {"name": "r²SCAN supercell at one k-point, searched from several starting structures in PBEsol, corrected for its size, and set against HSE06's band edges", "program": "VASP 6.6.1, with our DFT code for the band edges and the permittivity, and pydefect 0.10.1 for the correction", "known_error": "Hydrogen's levels were 0.07 eV from measured ones on average in eight semiconductors; formation energies were 0.5 eV off for Schottky and Frenkel pairs, nearly all in halides, and a like calculation of neutral oxygen vacancies was 0.8 eV off."}, "notes": ["Charges from +1 to −3 were calculated, in a supercell of 70 atoms whose images lie 11.7 Å apart. There, at one mean-value k-point, away from Γ, VASP relaxed 19 defect structures with PBEsol, and then, with r²SCAN, the best at each charge that the defect held. A relaxation stops, often at its first step in the second functional, once it is predicted to gain under 4 meV more in the first or 8 meV in the second, and that gain is counted. One that runs out of steps may have up to 50 meV left. The size correction (after Kumagai and Oba) uses a static permittivity of 21 to 29 by axis.", "A charge more negative than −1 would be unusual for this defect, and isn't counted. Its last electrons may be trapped on the host's atoms beside it. Whether a charge more negative than −1 is stable isn't known, since that turns on an energy that this method can't give.", "Only its likeliest places were calculated, so a lower one may have been missed. Only the nearest neighbours are listed, so longer bonds may be left out."], "caution": "Some of these results are doubtful; see the notes after them.", "structure": {"cell": {"a": 13.114, "b": 3.897, "c": 11.737, "beta": 118.43}, "sites": [["Y", "4i", 0.1221, 0, 0.4403], ["Y", "4i", 0.1291, 0, 0.9038], ["Y", "4i", 0.3459, 0, 0.795], ["Bi", "4i", 0.3815, 0, 0.3197], ["O", "4i", 0.0623, 0, 0.1911], ["O", "4i", 0.3108, 0, 0.5922], ["O", "4i", 0.3374, 0, 0.9857]], "relaxed_in": "r²SCAN", "starting_structure": "a guess, made by putting other elements into another crystal's structure, and relaxing or resizing it with learned potentials"}, "values": {"host_band_gap_eV": 0.71, "stable_charges": [0, -1], "further_charges_may_be_stable": true, "transition_levels": [{"charges": "0/-1", "above_valence_band_eV": null, "below_conduction_band_eV": null}], "formation_energy_with_fermi_level_at_valence_band_top_eV": {"0": null, "-1": 0.1}, "formation_energy_with_fermi_level_in_mid_gap_eV": -0.26, "growth_for_these_energies": {"favours_the_defect": "most", "chemical_potentials_from_elements_at_0_K_eV": {"H": -0.71}, "in_equilibrium_with": ["H₂ gas at 1000 K and 1 bar"]}}, "ground_state": {"method": "r²SCAN", "program": "our DFT code", "energy_above_hull_meV_per_atom": 36, "magnetic_order": "none"}, "notes_on_the_results": {"notes": ["Aligned by the mean electrostatic potential, HSE06's valence-band top lies 0.10 eV below r²SCAN's, and its conduction-band bottom 0.16 eV above r²SCAN's, whose gap is 0.45 eV with the supercell's settings. These values leave out spin–orbit coupling, which hardly changes the ground state's gap. Unless it is said below, a deep level stays put while those edges move, so its depth changes by that edge's shift.", "The level (0/−1) isn't settled: at a charge of 0, not every starting structure settled in the search for a distortion that traps its hole. It isn't known whether the defect can turn positive.", "At a charge of −1, it has 4 Y at 2.42 to 2.45 Å and 4 O at 2.48 to 2.54 Å. At a charge of −3, it has 4 Y at 2.27 to 2.50 Å and 4 O at 2.44 to 2.69 Å.", "These further numbers aren't settled. With a calculated band mass of 0.3 free-electron masses, a hydrogen-like model would bind the hole at a charge of 0 by under 0.01 eV.", "These numbers aren't settled, and are only for information. With the Fermi level at the valence-band top, the formation energy came out at 0.09 eV or less at a charge of 0, 0.73 eV at −2 and 1.35 eV at −3. A bound isn't a run's energy, but that of the next charge with a weakly bound carrier added. Counted from the valence-band top, the runs put the level (−1/−3) at 0.63 eV.", "With the Fermi level at the valence-band top, the formation energy is 1.93 eV at a charge of +1. By these runs that charge is never stable, and in a larger cell the defect may not keep it.", "H₂ is taken as no richer than at 1000 K and 1 bar, and all else is at 0 K. Steam and hydrogen's other gaseous compounds are counted only as solids at 0 K, so in a crystal that hydrogen reduces easily the true formation energy is higher. With the Fermi level less than 0.61 eV below the conduction-band bottom its energy is below zero, so it would form until it had pushed the Fermi level back.", "The remaining notes are on the crystal's structure and ground state.", "In r²SCAN, a gap as narrow as this crystal's is often half the real one, or less."]}, "run_times": {"this_property": ["Our DFT code, r²SCAN single point (14 atoms, 36 k-points): 9 s on 4 vCPUs (AMD EPYC).", "Our DFT code, HSE06 single point with band energies, 2 runs (14 atoms, 81 k-points): 3.1 min (bands at 3 k-points) and 4.1 min (bands at 1 k-point) on 16 vCPUs (AMD EPYC).", "Our DFT code, r²SCAN single point with band energies (14 atoms, 100 k-points, bands at 4 k-points): 19 s on 4 vCPUs (AMD EPYC).", "Our DFT code, r²SCAN DFPT Γ-point phonons, permittivity and Born charges with their ground state (14 atoms, 108 k-points, 192-point k-mesh for the density and further k-points of its own for the field's response): 4.4 min on 16 vCPUs (AMD EPYC).", "pydefect, finite-size charge corrections, 21 runs: 2 to 3 s each on 4 vCPUs, summing to 50 s.", "Its runs, timed or not, include those on the perfect crystal, and any on an element, but not those behind its hull of competing phases."]}}